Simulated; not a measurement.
{"formula": "Cu6FeSnS8", "space_group": "F-43m", "property": "magnetic ground state among collinear orders", "method": {"name": "r²SCAN", "program": "dft", "known_error": "On metals of V to Ni other than oxides and halides in our tests, it told rightly whether a magnet has a net moment or is an antiferromagnet in 82 of 96, made strong magnets' net moments 14% too large on average, and gave moments to 13 of 22 that have no magnetic order. Its competing phases and elements may have used any of our builds. Put on one zero, their energies agreed within 0.13 meV per atom in nine of ten, but about one magnetic run in fifty ended in another state."}, "notes": ["The moments are spins alone, and a site's is that within a sphere whose radius is about 0.4 of its atom's shortest bond.", "A label such as S2 counts that element's sites, in the structure's order.", "The values with spin–orbit coupling rest on a further run, with no atom moved and the spins started along c. All the others leave it out.", "The polarisation is averaged over about 0.1 eV.", "Moments that are too large can reverse the polarisation's sign, as they do in iron.", "In our tests r²SCAN made most magnetic metals' net moments too large, a few by over half. A weak moment can be several times too large, and even a large one may not be real.", "Without a U, r²SCAN can turn an insulating sulfide or selenide with moments into a metal, as r²SCAN did GaV₄S₈ in our tests, though most such metals had no gap in HSE06 either."], "caution": "Some of these results are doubtful; see the notes after them.", "values": {"magnetic_order": "ferromagnetic", "kind_of_order_is_decided_in_this_method": true, "net_moment_μB_per_formula_unit": 2.08, "magnetisation_T": 0.082, "site_moments_μB": {"Cu": -0.17, "Fe": 3.33, "S2": -0.08}, "spin_polarisation_at_fermi_level_percent": 45, "with_spin_orbit": {"sizes_of_spin_moments_μB": {"Cu": 0.17, "Fe": 3.32}, "net_spin_moment_μB_per_formula_unit": 2.03}, "without_it_on_the_same_k_points": {"sizes_of_spin_moments_μB": {"Cu": 0.17, "Fe": 3.33}, "net_spin_moment_μB_per_formula_unit": 2.01}, "list_of_orders": [{"order": "parallel spins", "energy_meV_per_magnetic_atom": 0}, {"order": "spins opposed in 1/4 of the Fe–Fe pairs at 7.47 Å", "energy_meV_per_magnetic_atom": 23}, {"order": "spins opposed in half of the Fe–Fe pairs at 7.47 Å", "energy_meV_per_magnetic_atom": 55}, {"order": "spins opposed in 2/3 of the Fe–Fe pairs at 7.47 Å", "energy_meV_per_magnetic_atom": 57}]}, "structure": {"cell": {"a": 10.567}, "sites": [["Cu", "24f", 0.2439, 0, 0], ["Fe", "4c", 0.25, 0.25, 0.25], ["Sn", "4d", 0.75, 0.75, 0.75], ["S", "16e", 0.1263, 0.1263, 0.1263], ["S", "16e", 0.6182, 0.6182, 0.6182]], "relaxed_in": "r²SCAN", "starting_structure": "a calculated one, made by putting other elements into a structure from the Materials Project or the Crystallography Open Database and relaxing it with the learned potential PET-OMat"}, "ground_state": {"method": "r²SCAN", "program": "dft", "energy_above_hull_meV_per_atom": 12}, "notes_on_the_results": {"notes": ["By their coarse meshes of k-points, the list's energies can be several meV off.", "This is the lowest state found from nine collinear starts. The list's distances and energies, per Fe, are from rougher runs with fewer k-points, on the structure relaxed from parallel spins. With the two compared states relaxed and with the full k-points, the best other state of short period (spins opposed in half of the pairs at 7.47 Å) lies 68 meV per Fe higher. An order that turns over less often, as with two layers up and two down, or unevenly, as with one spin in four, lies closer to parallel spins, at +28 meV per Fe with the full k-points, but isn't counted as the best other state. The list leaves out the state without moments, which lies at +1366.", "The minority spin has a gap of 0.73 eV, with the Fermi level within 0.05 eV of its lower edge."]}}